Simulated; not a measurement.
{"material": "amorphous SnSrO₃ on GaN", "family": "amorphous insulators on GaN and silicon carbide", "design": {"channel": "GaN", "host": "Sr", "guest": "Sn", "share": 0.5, "nitrogen": 0}, "what": "one periodic stack of amorphous SnSrO₃ and GaN(0001), with two interfaces", "formula": "Ga120Sn22Sr22H18N120O75", "method": "Quenched from the melt with the learned potential PET-MAD, and partly relaxed in r²SCAN with the channel's inner planes held. The barriers use this stack's line-up, HSE06 edges for the channel, and dielectric-dependent PBE0 edges for the vibrating glass. The channel is two mirrored halves, whose backs are capped with hydrogen and face each other across a gap.", "check_against_measurements": {"summary": "Barriers for holes were compared with 18 photoemission values from three groups, mostly of simple oxides on GaN. A change of insulator within one group's values was 0.63 eV off, against 1.03 eV for predicting no change, but among the metal oxides alone it was hardly better than predicting no change. Barriers for electrons failed the same check (1.6 eV off, no better than no change), and oxynitrides, the interface's own dipole and the other properties are unchecked.", "properties": {"barrier for holes": {"bar": "missed, with an error in a change of 0.63 eV, where 0.5 was allowed and predicting no change gives 1.03", "least_change_taken_as_resolved": "0.65 eV"}}, "failed": {"barrier for electrons": "an error in a change of 1.63 eV, against a bar of 0.50 and 1.60 for predicting no change"}}, "known_limit": "Against 12 measured cases on GaN and SiC, ten of this method's conduction edges were within about 0.8 eV, as often high as low. MgO's was about 3 eV too low, and that of an oxide of Al and Ti 1.5 eV too high. So a change in the barrier for electrons between insulators was no better than predicting none.", "caveats": ["By our own rule, a cell is partly crystallised if its cations' strongest Bragg peak is over half a perfect crystal's. Glassy ones have 0.15 to 0.4 of it, and some lie between.", "The hybrid's gaps of these glasses can miss those of real films by about 2 eV either way. Silica's is 9.9 eV against a measured 8.9 (Afanas'ev and Stesmans, 2000), and MgO's barriers on GaN are 2.3 eV for holes and 0.1 for electrons, against a measured 1.2 and 2.8 (Supardan and colleagues, 2019)."], "quench_ps": 13.8, "partly_crystallised": false, "strongest_bragg_peak_of_the_cations": 0.231, "barriers_ev": {"electrons": 0.145, "holes": 0.954}, "r2scan_gap_at_one_k_point_ev": 1.892, "largest_force_left_ev_angstrom": 0.092, "structure_from_learned_potential": {"lattice_angstrom": [[9.567, 5.524, 0.0], [-9.567, 5.524, 0.0], [0.0, 0.0, 48.907]], "sites_fractional": [["Ga", 0.0008, 0.4999, 0.5726], ["Ga", 0.1679, 0.8288, 0.5766], ["Ga", 0.9988, 0.999, 0.566], ["Ga", 0.1652, 0.3363, 0.5715], ["Ga", 0.331, 0.6622, 0.576], ["Ga", 0.3341, 0.1647, 0.5753], ["Ga", 0.4969, 0.4936, 0.5731], ["Ga", 0.6643, 0.8268, 0.5748], ["Ga", 0.5013, 0.9977, 0.5751], ["Ga", 0.6704, 0.33, 0.5747], ["Ga", 0.8312, 0.6608, 0.5762], ["Ga", 0.8351, 0.1656, 0.5718], ["N", 0.1681, 0.6672, 0.5607], ["N", 0.3325, 0.9969, 0.5624], ["N", 0.1676, 0.1663, 0.5602], ["N", 0.3343, 0.5007, 0.5597], ["N", 0.4994, 0.8299, 0.5618], ["N", 0.501, 0.3271, 0.5609], ["N", 0.667, 0.6631, 0.5616], ["N", 0.8293, 0.993, 0.5593], ["N", 0.6662, 0.1625, 0.5603], ["N", 0.8331, 0.4997, 0.5605], ["N", 0.9998, 0.8301, 0.5622], ["N", 0.9981, 0.3329, 0.5592], ["Ga", 0.1677, 0.667, 0.5211], ["Ga", 0.3334, 0.9994, 0.5218], ["Ga", 0.1692, 0.1686, 0.5198], ["Ga", 0.3343, 0.5017, 0.5205], ["Ga", 0.4994, 0.8326, 0.5216], ["Ga", 0.5006, 0.3324, 0.5211], ["Ga", 0.667, 0.6664, 0.5213], ["Ga", 0.8306, 0.9988, 0.5194], ["Ga", 0.6657, 0.1662, 0.5207], ["Ga", 0.8328, 0.4996, 0.5209], ["Ga", 0.0001, 0.83, 0.5207], ["Ga", 0.9996, 0.3338, 0.5199], ["N", 0.0, 0.5, 0.5075], ["N", 0.1667, 0.8333, 0.5075], ["N", 0.0, 0.0, 0.5075], ["N", 0.1667, 0.3333, 0.5075], ["N", 0.3333, 0.6667, 0.5075], ["N", 0.3333, 0.1667, 0.5075], ["N", 0.5, 0.5, 0.5075], ["N", 0.6667, 0.8333, 0.5075], ["N", 0.5, 0.0, 0.5075], ["N", 0.6667, 0.3333, 0.5075], ["N", 0.8333, 0.6667, 0.5075], ["N", 0.8333, 0.1667, 0.5075], ["Ga", 0.0, 0.5, 0.4675], ["Ga", 0.1667, 0.8333, 0.4675], ["Ga", 0.0, 0.0, 0.4675], ["Ga", 0.1667, 0.3333, 0.4675], ["Ga", 0.3333, 0.6667, 0.4675], ["Ga", 0.3333, 0.1667, 0.4675], ["Ga", 0.5, 0.5, 0.4675], ["Ga", 0.6667, 0.8333, 0.4675], ["Ga", 0.5, 0.0, 0.4675], ["Ga", 0.6667, 0.3333, 0.4675], ["Ga", 0.8333, 0.6667, 0.4675], ["Ga", 0.8333, 0.1667, 0.4675], ["N", 0.1667, 0.6667, 0.4544], ["N", 0.3333, 1.0, 0.4544], ["N", 0.1667, 0.1667, 0.4544], ["N", 0.3333, 0.5, 0.4544], ["N", 0.5, 0.8333, 0.4544], ["N", 0.5, 0.3333, 0.4544], ["N", 0.6667, 0.6667, 0.4544], ["N", 0.8333, 1.0, 0.4544], ["N", 0.6667, 0.1667, 0.4544], ["N", 0.8333, 0.5, 0.4544], ["N", 0.0, 0.8333, 0.4544], ["N", 1.0, 0.3333, 0.4544], ["Ga", 0.1667, 0.6667, 0.4144], ["Ga", 0.3333, 1.0, 0.4144], ["Ga", 0.1667, 0.1667, 0.4144], ["Ga", 0.3333, 0.5, 0.4144], ["Ga", 0.5, 0.8333, 0.4144], ["Ga", 0.5, 0.3333, 0.4144], ["Ga", 0.6667, 0.6667, 0.4144], ["Ga", 0.8333, 1.0, 0.4144], ["Ga", 0.6667, 0.1667, 0.4144], ["Ga", 0.8333, 0.5, 0.4144], ["Ga", 0.0, 0.8333, 0.4144], ["Ga", 1.0, 0.3333, 0.4144], ["N", 0.0, 0.5, 0.4013], ["N", 0.1667, 0.8333, 0.4013], ["N", 0.0, 0.0, 0.4013], ["N", 0.1667, 0.3333, 0.4013], ["N", 0.3333, 0.6667, 0.4013], ["N", 0.3333, 0.1667, 0.4013], ["N", 0.5, 0.5, 0.4013], ["N", 0.6667, 0.8333, 0.4013], ["N", 0.5, 0.0, 0.4013], ["N", 0.6667, 0.3333, 0.4013], ["N", 0.8333, 0.6667, 0.4013], ["N", 0.8333, 0.1667, 0.4013], ["Ga", 0.0, 0.5, 0.3613], ["Ga", 0.1667, 0.8333, 0.3613], ["Ga", 0.0, 0.0, 0.3613], ["Ga", 0.1667, 0.3333, 0.3613], ["Ga", 0.3333, 0.6667, 0.3613], ["Ga", 0.3333, 0.1667, 0.3613], ["Ga", 0.5, 0.5, 0.3613], ["Ga", 0.6667, 0.8333, 0.3613], ["Ga", 0.5, 0.0, 0.3613], ["Ga", 0.6667, 0.3333, 0.3613], ["Ga", 0.8333, 0.6667, 0.3613], ["Ga", 0.8333, 0.1667, 0.3613], ["N", 0.1667, 0.6667, 0.3482], ["N", 0.3333, 1.0, 0.3482], ["N", 0.1667, 0.1667, 0.3482], ["N", 0.3333, 0.5, 0.3482], ["N", 0.5, 0.8333, 0.3482], ["N", 0.5, 0.3333, 0.3482], ["N", 0.6667, 0.6667, 0.3482], ["N", 0.8333, 1.0, 0.3482], ["N", 0.6667, 0.1667, 0.3482], ["N", 0.8333, 0.5, 0.3482], ["N", 0.0, 0.8333, 0.3482], ["N", 1.0, 0.3333, 0.3482], ["H", 0.3333, 1.0, 0.3273], ["H", 0.1667, 0.1667, 0.3273], ["H", 0.3333, 0.5, 0.3273], ["H", 0.5, 0.8333, 0.3273], ["H", 0.6667, 0.6667, 0.3273], ["H", 0.6667, 0.1667, 0.3273], ["H", 0.8333, 0.5, 0.3273], ["H", 0.0, 0.8333, 0.3273], ["H", 1.0, 0.3333, 0.3273], ["Ga", 0.0031, 0.5042, 0.0003], ["Ga", 0.1674, 0.8372, 0.9978], ["Ga", 0.0012, 0.0022, 0.9991], ["Ga", 0.1688, 0.3363, 0.0005], ["Ga", 0.3326, 0.6677, 0.9991], ["Ga", 0.3361, 0.1692, 0.9993], ["Ga", 0.5005, 0.5031, 0.9972], ["Ga", 0.669, 0.8365, 0.0012], ["Ga", 0.4976, 0.9986, 0.9994], ["Ga", 0.6653, 0.3338, 0.0017], ["Ga", 0.8335, 0.67, 0.9993], ["Ga", 0.8351, 0.1732, 0.0026], ["N", 0.1674, 0.6719, 0.0127], ["N", 0.3319, 0.0011, 0.0127], ["N", 0.1687, 0.1685, 0.0125], ["N", 0.3367, 0.5035, 0.0127], ["N", 0.4993, 0.8338, 0.0127], ["N", 0.4998, 0.338, 0.0127], ["N", 0.6668, 0.6666, 0.0128], ["N", 0.8367, 0.0045, 0.0135], ["N", 0.6624, 0.1654, 0.0141], ["N", 0.8345, 0.5032, 0.0123], ["N", 0.0001, 0.8344, 0.0124], ["N", 0.0052, 0.3402, 0.0143], ["Ga", 0.1672, 0.668, 0.0525], ["Ga", 0.3329, 0.9999, 0.0525], ["Ga", 0.167, 0.1667, 0.0526], ["Ga", 0.3346, 0.5009, 0.0525], ["Ga", 0.4995, 0.8334, 0.0527], ["Ga", 0.4994, 0.3344, 0.0526], ["Ga", 0.6663, 0.6657, 0.0526], ["Ga", 0.8343, 0.0004, 0.0531], ["Ga", 0.6653, 0.1658, 0.0534], ["Ga", 0.834, 0.5009, 0.0528], ["Ga", 0.0005, 0.8335, 0.0524], ["Ga", 0.0015, 0.3348, 0.0536], ["N", 0.0, 0.5, 0.0662], ["N", 0.1667, 0.8333, 0.0662], ["N", 0.0, 0.0, 0.0662], ["N", 0.1667, 0.3333, 0.0662], ["N", 0.3333, 0.6667, 0.0662], ["N", 0.3333, 0.1667, 0.0662], ["N", 0.5, 0.5, 0.0662], ["N", 0.6667, 0.8333, 0.0662], ["N", 0.5, 0.0, 0.0662], ["N", 0.6667, 0.3333, 0.0662], ["N", 0.8333, 0.6667, 0.0662], ["N", 0.8333, 0.1667, 0.0662], ["Ga", 0.0, 0.5, 0.1062], ["Ga", 0.1667, 0.8333, 0.1062], ["Ga", 0.0, 0.0, 0.1062], ["Ga", 0.1667, 0.3333, 0.1062], ["Ga", 0.3333, 0.6667, 0.1062], ["Ga", 0.3333, 0.1667, 0.1062], ["Ga", 0.5, 0.5, 0.1062], ["Ga", 0.6667, 0.8333, 0.1062], ["Ga", 0.5, 0.0, 0.1062], ["Ga", 0.6667, 0.3333, 0.1062], ["Ga", 0.8333, 0.6667, 0.1062], ["Ga", 0.8333, 0.1667, 0.1062], ["N", 0.1667, 0.6667, 0.1193], ["N", 0.3333, 1.0, 0.1193], ["N", 0.1667, 0.1667, 0.1193], ["N", 0.3333, 0.5, 0.1193], ["N", 0.5, 0.8333, 0.1193], ["N", 0.5, 0.3333, 0.1193], ["N", 0.6667, 0.6667, 0.1193], ["N", 0.8333, 1.0, 0.1193], ["N", 0.6667, 0.1667, 0.1193], ["N", 0.8333, 0.5, 0.1193], ["N", 0.0, 0.8333, 0.1193], ["N", 1.0, 0.3333, 0.1193], ["Ga", 0.1667, 0.6667, 0.1593], ["Ga", 0.3333, 1.0, 0.1593], ["Ga", 0.1667, 0.1667, 0.1593], ["Ga", 0.3333, 0.5, 0.1593], ["Ga", 0.5, 0.8333, 0.1593], ["Ga", 0.5, 0.3333, 0.1593], ["Ga", 0.6667, 0.6667, 0.1593], ["Ga", 0.8333, 1.0, 0.1593], ["Ga", 0.6667, 0.1667, 0.1593], ["Ga", 0.8333, 0.5, 0.1593], ["Ga", 0.0, 0.8333, 0.1593], ["Ga", 1.0, 0.3333, 0.1593], ["N", 0.0, 0.5, 0.1724], ["N", 0.1667, 0.8333, 0.1724], ["N", 0.0, 0.0, 0.1724], ["N", 0.1667, 0.3333, 0.1724], ["N", 0.3333, 0.6667, 0.1724], ["N", 0.3333, 0.1667, 0.1724], ["N", 0.5, 0.5, 0.1724], ["N", 0.6667, 0.8333, 0.1724], ["N", 0.5, 0.0, 0.1724], ["N", 0.6667, 0.3333, 0.1724], ["N", 0.8333, 0.6667, 0.1724], ["N", 0.8333, 0.1667, 0.1724], ["Ga", 0.0, 0.5, 0.2124], ["Ga", 0.1667, 0.8333, 0.2124], ["Ga", 0.0, 0.0, 0.2124], ["Ga", 0.1667, 0.3333, 0.2124], ["Ga", 0.3333, 0.6667, 0.2124], ["Ga", 0.3333, 0.1667, 0.2124], ["Ga", 0.5, 0.5, 0.2124], ["Ga", 0.6667, 0.8333, 0.2124], ["Ga", 0.5, 0.0, 0.2124], ["Ga", 0.6667, 0.3333, 0.2124], ["Ga", 0.8333, 0.6667, 0.2124], ["Ga", 0.8333, 0.1667, 0.2124], ["N", 0.1667, 0.6667, 0.2255], ["N", 0.3333, 1.0, 0.2255], ["N", 0.1667, 0.1667, 0.2255], ["N", 0.3333, 0.5, 0.2255], ["N", 0.5, 0.8333, 0.2255], ["N", 0.5, 0.3333, 0.2255], ["N", 0.6667, 0.6667, 0.2255], ["N", 0.8333, 1.0, 0.2255], ["N", 0.6667, 0.1667, 0.2255], ["N", 0.8333, 0.5, 0.2255], ["N", 0.0, 0.8333, 0.2255], ["N", 1.0, 0.3333, 0.2255], ["H", 0.3333, 1.0, 0.2464], ["H", 0.1667, 0.1667, 0.2464], ["H", 0.3333, 0.5, 0.2464], ["H", 0.5, 0.8333, 0.2464], ["H", 0.6667, 0.6667, 0.2464], ["H", 0.6667, 0.1667, 0.2464], ["H", 0.8333, 0.5, 0.2464], ["H", 0.0, 0.8333, 0.2464], ["H", 1.0, 0.3333, 0.2464], ["O", 0.4203, 0.8566, 0.7289], ["Sr", 0.6296, 0.6216, 0.6451], ["Sr", 0.6527, 0.8308, 0.765], ["Sr", 0.4713, 0.5751, 0.8827], ["Sr", 0.9804, 0.4706, 0.7137], ["O", 0.8549, 0.1402, 0.6078], ["O", 0.8717, 0.6811, 0.8543], ["O", 0.4013, 0.1202, 0.9056], ["Sr", 0.7, 0.2295, 0.877], ["O", 0.1198, 0.6764, 0.7371], ["O", 0.1298, 0.2027, 0.6554], ["Sn", 0.7195, 0.2464, 0.778], ["O", 0.1594, 0.8414, 0.9596], ["O", 0.8319, 0.6876, 0.9598], ["Sr", 0.9469, 0.6641, 0.7696], ["Sn", 0.5094, 0.1647, 0.9428], ["Sn", 0.2336, 0.377, 0.7422], ["O", 0.7066, 0.9621, 0.722], ["O", 0.2375, 0.3404, 0.7837], ["Sr", 0.3232, 0.8157, 0.9266], ["O", 0.801, 0.946, 0.8031], ["O", 0.7695, 0.4278, 0.914], ["O", 0.0037, 0.5034, 0.9615], ["O", 0.1676, 0.5862, 0.7969], ["O", 0.1758, 0.1672, 0.7294], ["Sn", 0.2632, 0.2702, 0.6903], ["O", 0.0266, 0.3138, 0.7531], ["O", 0.8458, 0.202, 0.9665], ["O", 0.3103, 0.1119, 0.8397], ["O", 0.6936, 0.4378, 0.6623], ["O", 0.3124, 0.8247, 0.844], ["Sr", 0.9883, 0.3028, 0.6434], ["O", 0.7409, 0.2715, 0.7363], ["Sn", 0.1817, 0.6766, 0.636], ["O", 0.2617, 0.5762, 0.907], ["O", 0.6624, 0.6926, 0.6932], ["O", 0.3906, 0.4331, 0.6633], ["O", 0.9964, 0.8301, 0.8063], ["Sr", 0.7981, 0.0353, 0.9337], ["O", 0.32, 0.6581, 0.6132], ["Sn", 0.8349, 0.3408, 0.9417], ["O", 0.511, 0.5174, 0.9589], ["Sr", 0.607, 0.383, 0.7108], ["Sn", 0.7871, 0.8613, 0.8825], ["Sn", 0.8443, 0.7511, 0.7104], ["O", 0.0152, 0.2621, 0.8265], ["O", 0.8274, 0.6497, 0.6142], ["O", 0.1807, 0.3436, 0.9628], ["O", 0.6959, 0.6147, 0.8005], ["Sr", 0.1193, 0.8736, 0.8505], ["O", 0.6816, 0.8414, 0.9642], ["O", 0.7418, 0.6612, 0.9039], ["Sr", 0.4421, 0.0226, 0.8084], ["Sr", 0.7741, 0.4597, 0.8272], ["O", 0.9489, 0.9443, 0.9105], ["O", 0.0019, 0.5391, 0.6598], ["O", 0.9149, 0.4591, 0.8662], ["Sn", 0.3045, 0.3287, 0.629], ["O", 0.7006, 0.3242, 0.6114], ["O", 0.8289, 0.5767, 0.7244], ["O", 0.656, 0.7523, 0.8515], ["O", 0.3318, 0.5261, 0.8409], ["Sn", 0.8361, 0.079, 0.8338], ["Sr", 0.2527, 0.9141, 0.7051], ["Sn", 0.0008, 0.8372, 0.9393], ["Sr", 0.4237, 0.6663, 0.6996], ["O", 0.309, 0.1305, 0.6745], ["O", 0.479, 0.4711, 0.6098], ["O", 0.4399, 0.7878, 0.7915], ["O", 0.1598, 0.342, 0.6083], ["O", 0.3122, 0.163, 0.613], ["O", 0.5693, 0.3696, 0.8587], ["Sr", 0.1902, 0.1862, 0.9317], ["Sr", 0.9412, 0.0977, 0.7138], ["O", 0.0114, 0.001, 0.9614], ["O", 0.8987, 0.8654, 0.7448], ["O", 0.4031, 0.4108, 0.7192], ["O", 0.1568, 0.8197, 0.6144], ["O", 0.9936, 0.3343, 0.9193], ["Sr", 0.111, 0.9757, 0.6445], ["Sn", 0.6859, 0.0037, 0.6282], ["O", 0.7847, 0.0556, 0.8744], ["O", 0.6222, 0.8003, 0.9109], ["O", 0.0488, 0.7471, 0.9071], ["O", 0.5091, 0.1217, 0.7014], ["Sn", 0.8126, 0.783, 0.8236], ["O", 0.6749, 0.8314, 0.6133], ["Sr", 0.526, 0.174, 0.651], ["O", 0.3073, 0.658, 0.9619], ["Sn", 0.5967, 0.0537, 0.7268], ["O", 0.33, 0.5891, 0.7463], ["O", 0.6684, 0.1601, 0.923], ["O", 0.0061, 0.5087, 0.6101], ["Sn", 0.6586, 0.6841, 0.9411], ["O", 0.2537, 0.9012, 0.7737], ["Sn", 0.0682, 0.3765, 0.7922], ["Sr", 0.4562, 0.4115, 0.8095], ["O", 0.4759, 0.9904, 0.9617], ["O", 0.9285, 0.957, 0.8503], ["O", 0.8979, 0.4119, 0.7895], ["Sn", 0.3856, 0.2255, 0.8726], ["O", 0.5783, 0.2894, 0.7924], ["O", 0.6075, 0.0456, 0.769], ["O", 0.7133, 0.1621, 0.823], ["O", 0.5224, 0.0088, 0.6128], ["Sn", 0.8743, 0.588, 0.8896], ["Sn", 0.1636, 0.4865, 0.9417], ["Sn", 0.8373, 0.4928, 0.6333], ["O", 0.2853, 0.3138, 0.888], ["Sn", 0.2896, 0.7451, 0.7604], ["O", 0.0019, 0.8703, 0.6863], ["Sn", 0.3284, 0.6829, 0.8238], ["Sr", 0.1019, 0.3964, 0.8726], ["O", 0.3574, 0.1805, 0.9614], ["Sr", 0.1126, 0.0231, 0.7742], ["O", 0.1416, 0.3626, 0.7018], ["O", 0.2859, 0.7665, 0.6695], ["O", 0.6661, 0.3271, 0.9638], ["O", 0.7429, 0.1117, 0.6615]]}, "structure_after_r2scan": {"lattice_angstrom": [[9.567, 5.524, 0.0], [-9.567, 5.524, 0.0], [0.0, 0.0, 48.907]], "sites_fractional": [["Ga", 0.001, 0.4993, 0.5724], ["Ga", 0.1683, 0.828, 0.5761], ["Ga", 0.999, 0.9988, 0.5663], ["Ga", 0.1663, 0.3359, 0.5718], ["Ga", 0.3312, 0.6614, 0.5758], ["Ga", 0.3348, 0.1635, 0.5754], ["Ga", 0.4971, 0.4935, 0.5739], ["Ga", 0.6649, 0.8258, 0.5749], ["Ga", 0.5027, 0.9976, 0.5756], ["Ga", 0.6705, 0.3294, 0.5749], ["Ga", 0.8311, 0.6601, 0.5764], ["Ga", 0.8359, 0.1664, 0.5715], ["N", 0.1685, 0.6665, 0.5605], ["N", 0.334, 0.9966, 0.5625], ["N", 0.1687, 0.1658, 0.5604], ["N", 0.3351, 0.5002, 0.5599], ["N", 0.5, 0.8297, 0.562], ["N", 0.5012, 0.3275, 0.5613], ["N", 0.667, 0.662, 0.5618], ["N", 0.8297, 0.9933, 0.5595], ["N", 0.6663, 0.1624, 0.5603], ["N", 0.8331, 0.4989, 0.5606], ["N", 0.9999, 0.8296, 0.5623], ["N", 0.9999, 0.333, 0.5591], ["Ga", 0.1677, 0.6668, 0.521], ["Ga", 0.3339, 0.9995, 0.5218], ["Ga", 0.1693, 0.1686, 0.5199], ["Ga", 0.3345, 0.5016, 0.5206], ["Ga", 0.4995, 0.8327, 0.5217], ["Ga", 0.5007, 0.3327, 0.5213], ["Ga", 0.6668, 0.666, 0.5214], ["Ga", 0.8307, 0.9987, 0.5196], ["Ga", 0.6655, 0.1663, 0.5208], ["Ga", 0.8327, 0.4995, 0.521], ["Ga", 0.9999, 0.8299, 0.5207], ["Ga", 0.0001, 0.3339, 0.5199], ["N", 0.0, 0.5, 0.5075], ["N", 0.1667, 0.8333, 0.5075], ["N", 0.0, 0.0, 0.5075], ["N", 0.1667, 0.3333, 0.5075], ["N", 0.3333, 0.6667, 0.5075], ["N", 0.3333, 0.1667, 0.5075], ["N", 0.5, 0.5, 0.5075], ["N", 0.6667, 0.8333, 0.5075], ["N", 0.5, 0.0, 0.5075], ["N", 0.6667, 0.3333, 0.5075], ["N", 0.8333, 0.6667, 0.5075], ["N", 0.8333, 0.1667, 0.5075], ["Ga", 0.0, 0.5, 0.4675], ["Ga", 0.1667, 0.8333, 0.4675], ["Ga", 0.0, 0.0, 0.4675], ["Ga", 0.1667, 0.3333, 0.4675], ["Ga", 0.3333, 0.6667, 0.4675], ["Ga", 0.3333, 0.1667, 0.4675], ["Ga", 0.5, 0.5, 0.4675], ["Ga", 0.6667, 0.8333, 0.4675], ["Ga", 0.5, 0.0, 0.4675], ["Ga", 0.6667, 0.3333, 0.4675], ["Ga", 0.8333, 0.6667, 0.4675], ["Ga", 0.8333, 0.1667, 0.4675], ["N", 0.1667, 0.6667, 0.4544], ["N", 0.3333, 1.0, 0.4544], ["N", 0.1667, 0.1667, 0.4544], ["N", 0.3333, 0.5, 0.4544], ["N", 0.5, 0.8333, 0.4544], ["N", 0.5, 0.3333, 0.4544], ["N", 0.6667, 0.6667, 0.4544], ["N", 0.8333, 1.0, 0.4544], ["N", 0.6667, 0.1667, 0.4544], ["N", 0.8333, 0.5, 0.4544], ["N", 0.0, 0.8333, 0.4544], ["N", 1.0, 0.3333, 0.4544], ["Ga", 0.1667, 0.6667, 0.4144], ["Ga", 0.3333, 1.0, 0.4144], ["Ga", 0.1667, 0.1667, 0.4144], ["Ga", 0.3333, 0.5, 0.4144], ["Ga", 0.5, 0.8333, 0.4144], ["Ga", 0.5, 0.3333, 0.4144], ["Ga", 0.6667, 0.6667, 0.4144], ["Ga", 0.8333, 1.0, 0.4144], ["Ga", 0.6667, 0.1667, 0.4144], ["Ga", 0.8333, 0.5, 0.4144], ["Ga", 0.0, 0.8333, 0.4144], ["Ga", 1.0, 0.3333, 0.4144], ["N", 0.0, 0.5, 0.4013], ["N", 0.1667, 0.8333, 0.4013], ["N", 0.0, 0.0, 0.4013], ["N", 0.1667, 0.3333, 0.4013], ["N", 0.3333, 0.6667, 0.4013], ["N", 0.3333, 0.1667, 0.4013], ["N", 0.5, 0.5, 0.4013], ["N", 0.6667, 0.8333, 0.4013], ["N", 0.5, 0.0, 0.4013], ["N", 0.6667, 0.3333, 0.4013], ["N", 0.8333, 0.6667, 0.4013], ["N", 0.8333, 0.1667, 0.4013], ["Ga", 0.0, 0.5, 0.3613], ["Ga", 0.1667, 0.8333, 0.3613], ["Ga", 0.0, 0.0, 0.3613], ["Ga", 0.1667, 0.3333, 0.3613], ["Ga", 0.3333, 0.6667, 0.3613], ["Ga", 0.3333, 0.1667, 0.3613], ["Ga", 0.5, 0.5, 0.3613], ["Ga", 0.6667, 0.8333, 0.3613], ["Ga", 0.5, 0.0, 0.3613], ["Ga", 0.6667, 0.3333, 0.3613], ["Ga", 0.8333, 0.6667, 0.3613], ["Ga", 0.8333, 0.1667, 0.3613], ["N", 0.1667, 0.6667, 0.3482], ["N", 0.3333, 1.0, 0.3482], ["N", 0.1667, 0.1667, 0.3482], ["N", 0.3333, 0.5, 0.3482], ["N", 0.5, 0.8333, 0.3482], ["N", 0.5, 0.3333, 0.3482], ["N", 0.6667, 0.6667, 0.3482], ["N", 0.8333, 1.0, 0.3482], ["N", 0.6667, 0.1667, 0.3482], ["N", 0.8333, 0.5, 0.3482], ["N", 0.0, 0.8333, 0.3482], ["N", 1.0, 0.3333, 0.3482], ["H", 0.3333, 1.0, 0.3273], ["H", 0.1667, 0.1667, 0.3273], ["H", 0.3333, 0.5, 0.3273], ["H", 0.5, 0.8333, 0.3273], ["H", 0.6667, 0.6667, 0.3273], ["H", 0.6667, 0.1667, 0.3273], ["H", 0.8333, 0.5, 0.3273], ["H", 0.0, 0.8333, 0.3273], ["H", 1.0, 0.3333, 0.3273], ["Ga", 0.0021, 0.5043, 0.0003], ["Ga", 0.1665, 0.8371, 0.9978], ["Ga", 0.0009, 0.0023, 0.9991], ["Ga", 0.1681, 0.3368, 0.0005], ["Ga", 0.3315, 0.6675, 0.9991], ["Ga", 0.3356, 0.1696, 0.9995], ["Ga", 0.5001, 0.5038, 0.9974], ["Ga", 0.6684, 0.837, 0.001], ["Ga", 0.497, 0.9991, 0.9994], ["Ga", 0.6646, 0.334, 0.0017], ["Ga", 0.8324, 0.6703, 0.9993], ["Ga", 0.8343, 0.1734, 0.0024], ["N", 0.1666, 0.6719, 0.0127], ["N", 0.3311, 0.0011, 0.0127], ["N", 0.1681, 0.1689, 0.0124], ["N", 0.3361, 0.5036, 0.0127], ["N", 0.4986, 0.834, 0.0126], ["N", 0.4996, 0.3386, 0.0128], ["N", 0.6665, 0.6674, 0.0128], ["N", 0.8365, 0.005, 0.0133], ["N", 0.662, 0.1658, 0.014], ["N", 0.8338, 0.5036, 0.0123], ["N", 0.9995, 0.8345, 0.0124], ["N", 0.0042, 0.3403, 0.0142], ["Ga", 0.167, 0.668, 0.0525], ["Ga", 0.3327, 0.9998, 0.0525], ["Ga", 0.1669, 0.1669, 0.0526], ["Ga", 0.3345, 0.5009, 0.0525], ["Ga", 0.4993, 0.8334, 0.0526], ["Ga", 0.4993, 0.3345, 0.0527], ["Ga", 0.6663, 0.6659, 0.0527], ["Ga", 0.8343, 0.0005, 0.053], ["Ga", 0.6652, 0.1658, 0.0534], ["Ga", 0.8339, 0.501, 0.0528], ["Ga", 0.0004, 0.8335, 0.0524], ["Ga", 0.0013, 0.3347, 0.0535], ["N", 0.0, 0.5, 0.0662], ["N", 0.1667, 0.8333, 0.0662], ["N", 0.0, 0.0, 0.0662], ["N", 0.1667, 0.3333, 0.0662], ["N", 0.3333, 0.6667, 0.0662], ["N", 0.3333, 0.1667, 0.0662], ["N", 0.5, 0.5, 0.0662], ["N", 0.6667, 0.8333, 0.0662], ["N", 0.5, 0.0, 0.0662], ["N", 0.6667, 0.3333, 0.0662], ["N", 0.8333, 0.6667, 0.0662], ["N", 0.8333, 0.1667, 0.0662], ["Ga", 0.0, 0.5, 0.1062], ["Ga", 0.1667, 0.8333, 0.1062], ["Ga", 0.0, 0.0, 0.1062], ["Ga", 0.1667, 0.3333, 0.1062], ["Ga", 0.3333, 0.6667, 0.1062], ["Ga", 0.3333, 0.1667, 0.1062], ["Ga", 0.5, 0.5, 0.1062], ["Ga", 0.6667, 0.8333, 0.1062], ["Ga", 0.5, 0.0, 0.1062], ["Ga", 0.6667, 0.3333, 0.1062], ["Ga", 0.8333, 0.6667, 0.1062], ["Ga", 0.8333, 0.1667, 0.1062], ["N", 0.1667, 0.6667, 0.1193], ["N", 0.3333, 1.0, 0.1193], ["N", 0.1667, 0.1667, 0.1193], ["N", 0.3333, 0.5, 0.1193], ["N", 0.5, 0.8333, 0.1193], ["N", 0.5, 0.3333, 0.1193], ["N", 0.6667, 0.6667, 0.1193], ["N", 0.8333, 1.0, 0.1193], ["N", 0.6667, 0.1667, 0.1193], ["N", 0.8333, 0.5, 0.1193], ["N", 0.0, 0.8333, 0.1193], ["N", 1.0, 0.3333, 0.1193], ["Ga", 0.1667, 0.6667, 0.1593], ["Ga", 0.3333, 1.0, 0.1593], ["Ga", 0.1667, 0.1667, 0.1593], ["Ga", 0.3333, 0.5, 0.1593], ["Ga", 0.5, 0.8333, 0.1593], ["Ga", 0.5, 0.3333, 0.1593], ["Ga", 0.6667, 0.6667, 0.1593], ["Ga", 0.8333, 1.0, 0.1593], ["Ga", 0.6667, 0.1667, 0.1593], ["Ga", 0.8333, 0.5, 0.1593], ["Ga", 0.0, 0.8333, 0.1593], ["Ga", 1.0, 0.3333, 0.1593], ["N", 0.0, 0.5, 0.1724], ["N", 0.1667, 0.8333, 0.1724], ["N", 0.0, 0.0, 0.1724], ["N", 0.1667, 0.3333, 0.1724], ["N", 0.3333, 0.6667, 0.1724], ["N", 0.3333, 0.1667, 0.1724], ["N", 0.5, 0.5, 0.1724], ["N", 0.6667, 0.8333, 0.1724], ["N", 0.5, 0.0, 0.1724], ["N", 0.6667, 0.3333, 0.1724], ["N", 0.8333, 0.6667, 0.1724], ["N", 0.8333, 0.1667, 0.1724], ["Ga", 0.0, 0.5, 0.2124], ["Ga", 0.1667, 0.8333, 0.2124], ["Ga", 0.0, 0.0, 0.2124], ["Ga", 0.1667, 0.3333, 0.2124], ["Ga", 0.3333, 0.6667, 0.2124], ["Ga", 0.3333, 0.1667, 0.2124], ["Ga", 0.5, 0.5, 0.2124], ["Ga", 0.6667, 0.8333, 0.2124], ["Ga", 0.5, 0.0, 0.2124], ["Ga", 0.6667, 0.3333, 0.2124], ["Ga", 0.8333, 0.6667, 0.2124], ["Ga", 0.8333, 0.1667, 0.2124], ["N", 0.1667, 0.6667, 0.2255], ["N", 0.3333, 1.0, 0.2255], ["N", 0.1667, 0.1667, 0.2255], ["N", 0.3333, 0.5, 0.2255], ["N", 0.5, 0.8333, 0.2255], ["N", 0.5, 0.3333, 0.2255], ["N", 0.6667, 0.6667, 0.2255], ["N", 0.8333, 1.0, 0.2255], ["N", 0.6667, 0.1667, 0.2255], ["N", 0.8333, 0.5, 0.2255], ["N", 0.0, 0.8333, 0.2255], ["N", 1.0, 0.3333, 0.2255], ["H", 0.3333, 1.0, 0.2464], ["H", 0.1667, 0.1667, 0.2464], ["H", 0.3333, 0.5, 0.2464], ["H", 0.5, 0.8333, 0.2464], ["H", 0.6667, 0.6667, 0.2464], ["H", 0.6667, 0.1667, 0.2464], ["H", 0.8333, 0.5, 0.2464], ["H", 0.0, 0.8333, 0.2464], ["H", 1.0, 0.3333, 0.2464], ["O", 0.4438, 0.8451, 0.729], ["Sr", 0.6332, 0.6213, 0.6472], ["Sr", 0.6441, 0.8119, 0.7632], ["Sr", 0.4652, 0.5718, 0.8819], ["Sr", 0.9701, 0.452, 0.7136], ["O", 0.8544, 0.1481, 0.6078], ["O", 0.8582, 0.6841, 0.8546], ["O", 0.3966, 0.1249, 0.906], ["Sr", 0.6931, 0.2305, 0.8762], ["O", 0.1407, 0.6638, 0.732], ["O", 0.1273, 0.1927, 0.6555], ["Sn", 0.7045, 0.2399, 0.7806], ["O", 0.156, 0.8381, 0.9595], ["O", 0.8284, 0.6881, 0.9598], ["Sr", 0.9807, 0.6781, 0.7678], ["Sn", 0.5066, 0.1655, 0.9427], ["Sn", 0.2151, 0.3614, 0.7414], ["O", 0.7466, 0.9967, 0.7289], ["O", 0.2055, 0.3097, 0.7827], ["Sr", 0.3251, 0.8159, 0.9269], ["O", 0.8041, 0.9514, 0.8009], ["O", 0.7673, 0.4281, 0.9139], ["O", 0.0002, 0.5015, 0.9616], ["O", 0.164, 0.5809, 0.7957], ["O", 0.1282, 0.1513, 0.7259], ["Sn", 0.2542, 0.2525, 0.6912], ["O", 0.0246, 0.3363, 0.752], ["O", 0.8405, 0.1997, 0.9661], ["O", 0.3026, 0.1034, 0.8413], ["O", 0.6948, 0.4355, 0.6628], ["O", 0.2967, 0.8156, 0.8426], ["Sr", 0.9955, 0.3064, 0.6434], ["O", 0.7266, 0.2703, 0.739], ["Sn", 0.1795, 0.6722, 0.6352], ["O", 0.2579, 0.5752, 0.9069], ["O", 0.6337, 0.6717, 0.6969], ["O", 0.3979, 0.4089, 0.6645], ["O", 0.9846, 0.8262, 0.8052], ["Sr", 0.7909, 0.0351, 0.9327], ["O", 0.3174, 0.6523, 0.613], ["Sn", 0.8318, 0.3404, 0.9414], ["O", 0.5094, 0.5187, 0.9592], ["Sr", 0.6015, 0.3693, 0.7123], ["Sn", 0.7792, 0.8593, 0.882], ["Sn", 0.8227, 0.7257, 0.71], ["O", 0.0028, 0.2583, 0.8262], ["O", 0.8273, 0.6483, 0.6143], ["O", 0.1765, 0.3429, 0.9628], ["O", 0.6734, 0.6149, 0.8008], ["Sr", 0.1074, 0.8699, 0.85], ["O", 0.6809, 0.8423, 0.964], ["O", 0.7287, 0.6546, 0.9035], ["Sr", 0.4167, 0.0123, 0.8071], ["Sr", 0.7597, 0.4662, 0.8264], ["O", 0.9376, 0.938, 0.9105], ["O", 0.0016, 0.5378, 0.6595], ["O", 0.9049, 0.4617, 0.8651], ["Sn", 0.3056, 0.3231, 0.6295], ["O", 0.6963, 0.3237, 0.6119], ["O", 0.8307, 0.5638, 0.7232], ["O", 0.6471, 0.76, 0.8507], ["O", 0.3209, 0.5202, 0.8404], ["Sn", 0.8254, 0.0741, 0.8334], ["Sr", 0.2733, 0.9019, 0.706], ["Sn", 0.9976, 0.8356, 0.9393], ["Sr", 0.3903, 0.6317, 0.699], ["O", 0.2923, 0.1028, 0.6773], ["O", 0.4788, 0.473, 0.6108], ["O", 0.4409, 0.7773, 0.7917], ["O", 0.162, 0.3379, 0.6087], ["O", 0.3154, 0.1595, 0.6135], ["O", 0.5592, 0.3742, 0.8594], ["Sr", 0.1878, 0.1865, 0.9318], ["Sr", 0.9157, 0.0514, 0.6978], ["O", 0.0125, 0.0004, 0.9613], ["O", 0.8842, 0.8338, 0.7442], ["O", 0.3862, 0.3682, 0.7225], ["O", 0.1586, 0.8176, 0.6139], ["O", 0.9896, 0.3346, 0.919], ["Sr", 0.1065, 0.9621, 0.6447], ["Sn", 0.6913, 0.004, 0.6279], ["O", 0.7772, 0.0554, 0.8742], ["O", 0.6152, 0.7989, 0.9107], ["O", 0.0405, 0.7456, 0.9066], ["O", 0.5209, 0.1088, 0.6999], ["Sn", 0.8013, 0.7822, 0.8227], ["O", 0.6798, 0.8319, 0.6133], ["Sr", 0.5153, 0.173, 0.6507], ["O", 0.3047, 0.6562, 0.9619], ["Sn", 0.6086, 0.0552, 0.7286], ["O", 0.3404, 0.5723, 0.7483], ["O", 0.6637, 0.1609, 0.9224], ["O", 0.0041, 0.5049, 0.6099], ["Sn", 0.6547, 0.6845, 0.9408], ["O", 0.243, 0.8698, 0.7716], ["Sn", 0.0549, 0.3726, 0.792], ["Sr", 0.4373, 0.407, 0.8074], ["O", 0.4749, 0.9917, 0.9616], ["O", 0.9195, 0.9569, 0.8494], ["O", 0.8862, 0.4074, 0.791], ["Sn", 0.3778, 0.2252, 0.8727], ["O", 0.5656, 0.2874, 0.7944], ["O", 0.5849, 0.0417, 0.77], ["O", 0.7002, 0.1532, 0.8227], ["O", 0.5263, 0.0094, 0.6138], ["Sn", 0.8649, 0.5875, 0.8893], ["Sn", 0.1598, 0.4858, 0.9415], ["Sn", 0.8366, 0.4913, 0.6334], ["O", 0.2765, 0.3127, 0.8878], ["Sn", 0.2984, 0.7298, 0.7591], ["O", 0.9366, 0.8488, 0.6798], ["Sn", 0.3217, 0.6784, 0.8232], ["Sr", 0.0941, 0.3957, 0.8723], ["O", 0.3554, 0.1807, 0.9617], ["Sr", 0.0413, 0.0256, 0.773], ["O", 0.1626, 0.3826, 0.6995], ["O", 0.2874, 0.7615, 0.6682], ["O", 0.6641, 0.3265, 0.9638], ["O", 0.7687, 0.091, 0.6626]]}, "definitions": "The barrier for holes is the channel's valence edge less the insulator's, and that for electrons is the insulator's conduction edge less the channel's. By our own rule, the glass's valence edge passes over one filled level for every 20 anions, which in oxides usually puts it 0.2 to 0.7 eV under the highest, and with nitrogen can put it further. Its conduction edge passes over up to as many empty levels that are spread over fewer than ten atoms.", "run_times": ["r²SCAN and HSE06 on the channel's crystal (4 atoms): 11 s on 16 vCPUs (Intel Xeon).", "melt, quench and vibrations of the glass with PET-MAD, 6 runs (105 atoms): 1,059 to 1,743 s each on 4 vCPUs (AMD EPYC, Intel Xeon).", "r²SCAN relaxation of the glass in the DFT code, 6 runs (105 atoms): 160 to 940 s each on 16 vCPUs (AMD EPYC, Intel Xeon).", "levels of the glass in the DFT code, once with HSE06 and twice with dielectric-dependent PBE0, 6 runs (105 atoms): 333 to 503 s each on 16 vCPUs (AMD EPYC).", "melt and quench of the insulator on the channel with PET-MAD, 10 runs (287 atoms): 869 to 1,868 s each on 16 vCPUs (AMD EPYC, Intel Xeon).", "r²SCAN relaxation of the stack in the DFT code, 10 runs (377 atoms): 442 to 875 s each on 16 vCPUs (AMD EPYC, Intel Xeon)."]}